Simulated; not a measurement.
{"formula": "CaPdF4", "space_group": "P2_1/c", "property": "Bader charges", "method": {"name": "r²SCAN, with Bader's analysis of the density", "program": "our DFT code", "known_error": "In our tests on over 100 crystals, our DFT code's and VASP's mean charges of an element differed by 0.01 e in the median, and by about 0.3 e at most, in perchlorates, where our DFT code's match a calculation with all the electrons."}, "notes": ["A Bader charge is not an oxidation state: in a salt it's usually smaller, and in an alloy it also counts how the atoms share the space.", "Our own script averages the atoms' charges, and gives any maximum of the density on a bond between two like atoms of a non-metal or metalloid to those atoms.", "The remaining notes are on the crystal's structure and ground state.", "r²SCAN can choose the wrong magnetic order, or give one to a crystal that really has none."], "caution": "The crystal's structure or ground state is in some doubt; see the notes after the results.", "values": {"mean_charges_e": {"Ca": 1.7, "Pd": 1.32, "F": -0.76}, "mean_basin_volumes_Å3": {"Ca": 11.7, "Pd": 14.9, "F": 13.7}}, "structure": {"cell": {"a": 5.403, "b": 5.481, "c": 5.494, "beta": 92.23}, "sites": [["Ca", "2a", 0, 0, 0], ["Pd", "2d", 0.5, 0, 0.5], ["F", "4e", 0.1683, 0.1639, 0.3461], ["F", "4e", 0.3308, 0.6839, 0.3079]], "relaxed_in": "r²SCAN", "starting_structure": "a calculated one from the Alexandria database"}, "ground_state": {"method": "r²SCAN", "program": "our DFT code", "energy_above_hull_meV_per_atom": 37, "magnetic_order": "antiferromagnetic"}, "notes_on_the_results": {"notes": ["The remaining notes are on the crystal's structure and ground state.", "Another structure of this formula, one from the Materials Project in space group I4/mcm, lies 29 meV per atom below the crystal.", "Without a U, the gap in r²SCAN of a compound with moments on an open d shell can be several times too narrow."]}, "run_times": {"this_property": ["Our DFT code, r²SCAN single point with Bader charges (12 atoms, 250 k-points, spin-polarised): 32 s on 16 vCPUs (AMD EPYC)."]}}